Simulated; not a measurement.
{"formula": "C14H26NiO6", "space_group": "P-1", "property": "relaxed structure and formation energy", "method": {"name": "r²SCAN+rVV10", "program": "dft", "known_error": "On molecular and organic crystals with hydrogen in our tests, none with a Hubbard U, it put 14 formation energies 0.1 eV per atom below their measured enthalpies, and made volumes 5% too small, on average. Its competing phases and elements may have used any of our builds. Put on one zero, their energies agreed within 0.13 meV per atom in nine of ten, but about one magnetic run in fifty ended in another state."}, "notes": ["The hull is built from a list of measured and predicted phases of these elements, in the same method. Most of those were relaxed by a learned potential and then loosely by DFT, which in a few left the potential's cell as it was.", "In our tests the cohesive energies of 22 transition metals missed by 0.4 eV per atom on average, and a compound carries its elements' errors in proportion.", "The formation energy leaves out zero-point energy, which matters with so much hydrogen.", "The cohesive energy is relative to free atoms, and not to free molecules.", "An organic compound can lie far above the hull and still keep, since its bonds change only over high barriers.", "The groups are judged by their atoms' distances, and leave out bonds to metals.", "A label such as H1 counts that element's sites, in the structure's order.", "Our list of phases has no other structure of this formula, so none was compared.", "Without a U, the gap in r²SCAN+rVV10 of a compound with moments on an open d shell can be several times too narrow.", "r²SCAN+rVV10 can choose the wrong magnetic order, or give one to a crystal that really has none."], "caution": "Some of these results are doubtful; see the notes after them.", "structure": {"cell": {"a": 5.2, "b": 8.632, "c": 9.044, "alpha": 74.99, "beta": 81.15, "gamma": 76.64}, "sites": [["Ni", "1a", 0, 0, 0], ["H", "2i", 0.0212, 0.5308, 0.3266], ["H", "2i", 0.2149, 0.798, 0.493], ["H", "2i", 0.1817, 0.1874, 0.2649], ["H", "2i", 0.2047, 0.5692, 0.8147], ["H", "2i", 0.2526, 0.5874, 0.4937], ["H", "2i", 0.2277, 0.9124, 0.6834], ["H", "2i", 0.2551, 0.4599, 1.0071], ["H", "2i", 0.3062, 0.1469, 0.4458], ["H", "2i", 0.3749, 0.3174, 0.2994], ["H", "2i", 0.4248, 0.0435, 0.7093], ["H", "2i", 0.4949, 0.7012, 0.3914], ["H", "2i", 0.497, 0.4186, 0.8578], ["H", "2i", 0.4989, 0.855, 0.9478], ["C", "2i", -0.003, 0.3491, 0.7504], ["C", "2i", 0.1378, 0.7604, 0.2818], ["C", "2i", 0.1532, 0.3176, 0.8721], ["C", "2i", 0.2822, 0.7065, 0.4242], ["C", "2i", 0.2825, 0.4505, 0.8874], ["C", "2i", 0.3503, 0.1909, 0.3218], ["C", "2i", 0.4011, 0.9162, 0.7358], ["O", "2i", 0.1526, 0.9016, 0.2], ["O", "2i", 0.1997, 0.1819, 0.9711], ["O", "2i", 0.3384, 0.8619, 0.8985]], "relaxed_in": "r²SCAN+rVV10", "before_relaxation": {"source": "a measured one from the Crystallography Open Database", "space_group": "P-1", "cell": {"a": 5.275, "b": 8.792, "c": 9.39, "alpha": 74.67, "beta": 81.56, "gamma": 76.63}, "sites": [["Ni", "1a", 0, 0, 0], ["H", "2i", 0.0039, 0.5591, 0.3176], ["H", "2i", 0.2028, 0.7968, 0.4743], ["H", "2i", 0.2096, 0.1772, 0.2695], ["H", "2i", 0.2186, 0.543, 0.8134], ["H", "2i", 0.2327, 0.6148, 0.4761], ["H", "2i", 0.2495, 0.8967, 0.6961], ["H", "2i", 0.2565, 0.4589, 0.9804], ["H", "2i", 0.3293, 0.166, 0.4161], ["H", "2i", 0.3672, 0.3056, 0.2762], ["H", "2i", 0.4087, 0.0219, 0.7089], ["H", "2i", 0.4523, 0.7083, 0.3936], ["H", "2i", 0.4721, 0.4135, 0.8563], ["H", "2i", 0.4802, 0.8609, 0.9359], ["C", "2i", 0.0047, 0.3418, 0.7503], ["C", "2i", 0.1314, 0.7647, 0.2774], ["C", "2i", 0.1535, 0.3136, 0.8708], ["C", "2i", 0.2672, 0.7168, 0.4182], ["C", "2i", 0.2874, 0.4441, 0.8812], ["C", "2i", 0.3549, 0.1943, 0.3098], ["C", "2i", 0.3941, 0.9097, 0.7417], ["O", "2i", 0.1543, 0.9022, 0.1939], ["O", "2i", 0.1892, 0.1834, 0.9722], ["O", "2i", 0.3393, 0.8693, 0.8995]]}}, "values": {"formation_energy_eV_per_atom": -0.389, "energy_above_hull_meV_per_atom": 116, "cohesive_energy_eV_per_atom": 4.45, "band_gap_eV": 2.61, "gap_is_direct": true, "least_direct_gap_eV": 2.61, "density_g_per_cm3": 1.53, "volume_Å3_per_atom": 8.08, "magnetic_order": "ferromagnetic", "kind_of_order_is_decided_in_this_method": false, "net_moment_μB_per_formula_unit": 2.0, "covalent_groups_of_non_metals_per_formula_unit": {"C5H7O2": 2, "C2H6O": 2}, "dimensions_of_bonding": 0, "is_polar": false, "nearest_neighbours_Å": {"H–O": 0.99, "H–C": 1.08, "C–O": 1.26, "Ni–O": 1.99}, "neighbours": {"Ni": "6 O (2 at 1.99, 2 at 2.02 and 2 at 2.11 Å) [NiO₆ octahedron]", "H1, H2, H3, H4, H5, H6, H7, H8, H9, H10, H11 and H12": "1 C at 1.08 to 1.09 Å", "H13": "1 O at 0.99 Å, facing 1 O at 1.76 Å (O–H···O 173°)", "C1": "1 H at 1.08 Å and 2 C at 1.40 and 1.41 Å (C–C–C 126°)", "C2 and C3": "1 O at 1.26 to 1.27 Å and 2 C at 1.40 to 1.50 Å", "C4, C5 and C6": "3 H at 1.09 Å and 1 C at 1.50 to 1.51 Å", "C7": "2 H at 1.09 Å (108° apart), 1 O at 1.43 Å and 1 C at 1.51 Å (O–C–C 111°)", "O1 and O2": "1 C at 1.26 to 1.27 Å and 1 Ni at 1.99 to 2.02 Å (C–O–Ni 124 to 125°)", "O3": "1 H at 0.99 Å, 1 C at 1.43 Å and 1 Ni at 2.11 Å (C–O–Ni 117°)"}, "lowest_mixture_of_other_formulas": [{"formula": "H2O", "space_group": "R-3", "share_of_atoms": 0.383, "formation_energy_eV_per_atom": -1.067, "structure_is_from": "the Materials Project"}, {"formula": "CH4", "space_group": "I-43m", "share_of_atoms": 0.372, "formation_energy_eV_per_atom": -0.258, "structure_is_from": "the Materials Project"}, {"formula": "C", "share_of_atoms": 0.223}, {"formula": "Ni", "share_of_atoms": 0.021}], "energy_above_that_mixture_meV_per_atom": 116}, "measured": ["Measured at an unlisted temperature: a = 5.275 Å, b = 8.792 Å, c = 9.390 Å, α = 74.67°, β = 81.56° and γ = 76.63° (Zhang et al., RSC Advances, 2014; COD 7239469). The relaxed volume is 6.7% smaller. In the measured cell, the relaxed fractional coordinates put every atom but H within 0.12 Å of its measured place, and every H within 0.31 Å. A measured place of H is often rough, above all where it was found with X-rays, which hardly see H and put it too near the atom that it is bonded to.", "Measured: volume 8.66 Å³/atom (293 K, diffraction)."], "notes_on_the_results": {"notes": ["DFT reaches this structure both by itself and after a learned potential has taken the relaxation's first steps. No distortion of lower symmetry was looked for, except any that an order of spins or orbitals brings, so the crystal may be unstable against one.", "Another state ties with parallel spins, which are shown by convention.", "The lowest orders that were compared lie within 1 meV per magnetic atom of each other, so in this method the crystal would order only below about 10 K, if at all, unless other pairs of spins couple more strongly.", "Its volume ends 7% smaller than in the measured structure from which it began. The calculation leaves out thermal and zero-point expansion.", "The strongest bonds, judged by their lengths, form separate NiH₂₆C₁₄O₆ groups, and the shortest contact between those is H–O at 1.76 Å. Between atoms other than H it is O–O at 2.74 Å.", "The formation energy is relative to ferromagnetic fcc Ni, H₂ molecules, graphite and O₂ molecules.", "The magnetic order is undecided, since the lowest states are too close to rank with confidence.", "The band gap is direct, at a point near k = (0.5, 0.33, 0.33). Both edges of the gap belong to the majority spin. The valence bands are as high at the zone-boundary point k = (0.5, 0, 0), to within 0.01 eV. The conduction bands are as low at the zone-boundary point k = (0.5, 0, 0.5), to within 0.01 eV. Here k is in the reciprocal axes of the conventional cell."]}, "run_times": {"relaxation_and_ground_state": ["The learned potential PET-OMat, first guess at the structure, which DFT may not use (47 atoms): 15 s on 4 vCPUs (Intel Xeon).", "r²SCAN+rVV10 single point, 19 runs: from 5 s (47 atoms, 24 k-points, light settings) to 29 s (47 atoms, 120 k-points, spin-polarised) on 16 vCPUs (AMD EPYC), summing to 3.5 min.", "r²SCAN+rVV10 relaxation, 6 runs (spin-polarised): from 13 s (47 atoms, 32 k-points, 2 steps) to 43 s (47 atoms, 24 k-points, 15 steps) on 16 vCPUs (AMD EPYC), summing to 3.1 min.", "r²SCAN+rVV10 single point with band energies, 2 runs (47 atoms, 120 k-points, spin-polarised): 21 s (bands at 37 k-points) and 44 s (bands at 113 k-points) on 16 vCPUs (AMD EPYC).", "Together these used 2.1 vCPU-hours."]}}